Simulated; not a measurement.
{"property": "how strain changes a hop's barrier", "host": "α-quartz", "formula": "SiO2", "defect": "an interstitial Fe", "symbol": "Fe_i", "method": "Plane-wave PAW DFT, in a supercell of 144 sites with one k-point away from Γ, Gaussian smearing of 0.01 eV and no symmetry, at 0 K and without vibrations, dispersion or spin–orbit coupling. The starts are the lowest form and the highest saddle of the lowest path for long-range travel that a search with elastic bands had found in r²SCAN, without strain and with an older build. r²SCAN relaxed the atoms to 0.005 eV/Å without strain, and to 0.01 at each strain of the series. The saddle, to twice those forces, came from a minimum-mode search that tested its curvature and order once but not its ends, and was mostly followed by relaxations across that mode and our own Newton steps along it. HSE06 and PBEsol each moved the atoms again, without strain. Each method has its own lattice and elastic constants, and its cutoff's middle is 570 eV in r²SCAN, 510 eV in HSE06 and 510 eV in PBEsol. Each relaxed cell was searched for lower electronic states, with an open shell's net spin held. A strained one starts from the unstrained structure and magnetic order, so another form may come lower under strain. Dipoles come from the stress less the perfect supercell's, averaged over the defect's own symmetry. Charged formation energies have Kumagai and Oba's correction, with r²SCAN's static permittivity and its slope in the strain. Their dipoles take the band edge's own slope, in place of the program's estimated offset. A barrier is a plain difference of energies.", "known_error": "This kind missed its check against measurements. The main methods missed five measured migration volumes, all small, by 93% of their mean size on average. Only one was in a host with a gap, germanium, where r²SCAN has the right sign but over twice the size. No saddle's anisotropy was checked. A migration volume can depend on the supercell's size, mostly in oxides and Ge. In r²SCAN a larger supercell changed 13 of 77 migration volumes by over 10% and 0.5 Å³, with a median of 19% among those. Ten of them were among the 32 in oxides, and two among the five in Ge.", "definitions": "Strain and stress are positive in tension. The conventional cell's a lies along x and its b in the plane of x and y, and tensors are listed as xx, yy, zz, yz, xz and xy. The elastic dipole is minus the formation energy's slope in the strain, with the atoms' chemical potentials fixed. The relaxation volume is that energy's slope in the pressure, where 1 Å³ is 6.24 meV/GPa. It's the crystal's change of volume at a fixed number of sites. An atom's listed neighbours are only its nearest, and may leave out bonds that are over about a tenth longer. A charged defect's values depend on where its electrons go, and have the Fermi level tied to the valence band's top unless they name the conduction band. Where a strain splits either edge, dipoles and slopes take its mean. The barrier is the saddle's energy over the lowest form's, which needn't lie beside it, and leaves out the defect's formation. The migration dipole is the saddle's less the mean over the lowest form's orientations, and a positive migration volume means that pressure raises the barrier. Under biaxial strain the crystal is a film on the named plane with a free face, and under uniaxial stress a bar along the named direction with free sides, both by linear elasticity. Slopes are for the printed orientation under each equivalent plane or direction. The series takes at each sign the one that lowers the energy most, as if the defect could turn, and does so for the form and the saddle separately, so it gives the easiest copy of this hop, which needn't be enough for long-range travel. The barrier's slopes hold only while a strain splits the lowest form's orientations by less than kT.", "notes": ["In this host relaxation volumes, and the slopes that follow from them, can depend on the supercell's size. In r²SCAN a larger supercell changed 5 of 14 tested states' relaxation volumes in this host by 12 to 26%.", "The search for this path had a higher r²SCAN barrier in a larger supercell, so the barrier here, and any rate from it, probably depends on the cell's size.", "This charge needn't be the stable one at a given Fermi level.", "Without strain, one such path runs only along one line, or any equivalent one, and the search found none as low that spreads further.", "All the methods share a supercell and k-point that needn't have the host's symmetry. Where an unpaired electron has nearly equal orbitals to choose from, that can pick one or turn the dipole."], "host_crystal": {"space_group": "P3_221", "a_b_c_Å": {"r²SCAN": [4.919, 4.919, 5.416], "HSE06": [4.982, 4.982, 5.467], "PBEsol": [4.949, 4.949, 5.441]}, "volume_per_atom_Å3": {"r²SCAN": 12.61, "HSE06": 13.06, "PBEsol": 12.82}, "bulk_modulus_GPa": {"r²SCAN": 38, "HSE06": 32, "PBEsol": 31}, "elastic_constants_in_r²SCAN_GPa": {"C11": 86, "C12": 9, "C13": 12, "C14": 18, "C24": -18, "C33": 106, "C44": 59, "C56": 18, "C66": 39}, "band_gap_eV": {"r²SCAN": 6.61, "HSE06": 7.7, "PBEsol": 5.73}, "gap_under_pressure_meV_per_GPa": {"r²SCAN": 93.1, "HSE06": 105.0, "PBEsol": 78.1}}, "lowest_form": {"charge": 1, "net_spin_μB": 3, "structure_in_r²SCAN": {"point_group_within_0.04_Å": "2", "in_words": "One Fe lies between the sites, with 4 O at 2.09 Å. The largest moments, in μB, are 2.83 on Fe.", "nearest_atoms_Å": ["Fe 0.00 0.00 0.00", "O 0.12 1.99 -0.64", "O 1.40 -1.09 1.10", "O 0.25 -1.76 -1.10", "O -1.78 0.89 0.64"]}, "Bader_charges_and_volumes_in_r²SCAN": "Fe +0.84 e and 14.9 Å³; the perfect host's O -1.68 e and 17.6 Å³; the perfect host's Si +3.37 e and 2.7 Å³", "elastic_dipole_eV": {"r²SCAN": [2.1, 4.3, 1.5, 0.0, 0.0, -1.9], "HSE06": [1.8, 4.2, 1.2, 0.0, -0.1, -2.0], "PBEsol": [1.4, 3.2, 1.0, 0.0, -0.1, -1.6]}, "relaxation_volume_Å3": {"r²SCAN": 11.6, "HSE06": 12.4, "PBEsol": 10.1}, "relaxation_volume_with_the_Fermi_level_at_the_conduction_band_Å3": {"r²SCAN": 26.5, "HSE06": 29.3, "PBEsol": 22.6}}, "saddle": {"charge": 1, "net_spin_μB": 3, "structure_in_r²SCAN": {"point_group_within_0.04_Å": "1", "in_words": "One Fe lies between the sites, with 2 O at 2.04 to 2.07 Å and 2 O at 2.26 to 2.31 Å. The largest moments, in μB, are 2.81 on Fe.", "nearest_atoms_Å": ["Fe 0.00 0.00 0.00", "O 0.18 -1.97 -0.51", "O 0.18 2.06 0.07", "O -1.68 0.78 1.31", "O 1.18 -1.02 1.70"]}, "Bader_charges_and_volumes_in_r²SCAN": "Fe +0.85 e and 14.3 Å³", "elastic_dipole_eV": {"r²SCAN": [0.1, 4.7, 0.6, 0.7, -0.5, -0.4], "HSE06": [0.0, 4.1, 0.0, 0.6, -0.7, -0.5], "PBEsol": [-0.3, 3.2, 0.1, 0.6, -0.6, -0.1]}, "relaxation_volume_Å3": {"r²SCAN": 8.1, "HSE06": 7.3, "PBEsol": 5.6}, "relaxation_volume_with_the_Fermi_level_at_the_conduction_band_Å3": {"r²SCAN": 23.0, "HSE06": 24.1, "PBEsol": 18.1}}, "hop": {"largest_moves_between_its_ends": "Fe by (0.0, 0.2, -1.8) Å", "barrier_eV": {"r²SCAN": 0.12, "HSE06": 0.11, "PBEsol": 0.14}, "migration_dipole_eV": {"r²SCAN": [-3.1, 1.5, -1.0, 0.7, -0.5, -0.4], "HSE06": [-3.0, 1.1, -1.2, 0.6, -0.7, -0.5], "PBEsol": [-2.6, 0.9, -0.9, 0.6, -0.6, -0.1]}, "migration_volume_Å3": {"r²SCAN": -3.5, "HSE06": -5.2, "PBEsol": -4.5}, "slopes_of_the_barrier": {"meV_per_%_of_biaxial_strain": {"(0 0 1)": {"r²SCAN": 13, "HSE06": 18, "PBEsol": 16}}, "meV_per_%_of_strain_under_uniaxial_stress": {"[1 0 0]": {"r²SCAN": 35, "HSE06": 32, "PBEsol": 29}, "[1 1 0]": {"r²SCAN": -6, "HSE06": -1, "PBEsol": -5}, "[0 1 0]": {"r²SCAN": -12, "HSE06": -5, "PBEsol": -3}}}, "classical_rates_with_an_assumed_prefactor_of_1e13_per_s": {"at_400_°C": "A method's barrier is under 3 kT, so such a rate doesn't apply."}}, "agreement_of_the_methods": "Each of the defect's volumes and slopes has 3 methods. Of the 8 that aren't close to zero, they agree on every sign, and their range is a median 24% of the largest size.", "series_in_r²SCAN": {"hydrostatic_pressure": {"volume_change_%": [-1.5, 0.0, 1.5], "pressure_GPa": [0.59, 0.0, -0.55], "lowest_form": {"mean_distance_from_Fe_to_its_4_nearest_O_Å": [2.087, 2.089, 2.091]}, "saddle": {"mean_distance_from_Fe_to_its_3_nearest_O_Å": [2.109, 2.124, 2.138]}, "barrier_eV": [0.113, 0.124, 0.138]}, "biaxial_strain_on_(0 0 1)": {"strain_%": [-2.0, -1.0, 0.0, 1.0, 2.0], "stress_GPa": [-2.01, -0.96, 0.0, 0.89, 1.7], "volume_change_per_unit_strain": 1.77, "lowest_form": {"mean_distance_from_Fe_to_its_4_nearest_O_Å": [2.082, 2.086, 2.089, 2.092, 2.094]}, "saddle": {"mean_distance_from_Fe_to_its_3_nearest_O_Å": [2.106, 2.105, 2.124, 2.143, 2.143]}, "barrier_eV": [0.104, 0.113, 0.124, 0.14, 0.159]}, "uniaxial_stress_along_[1 0 0]_unless_another_is_named": {"strain_%": [-1.0, 0.0, 1.0], "stress_GPa": [-0.77, 0.0, 0.77], "volume_change_per_unit_strain": 0.74, "lowest_form": {"direction": ["[1 0 0]", null, "[0 1 0]"], "mean_distance_from_Fe_to_its_4_nearest_O_Å": [2.089, 2.089, 2.093]}, "saddle": {"direction": ["[1 0 0]", null, "[0 1 0]"], "mean_distance_from_Fe_to_its_3_nearest_O_Å": [2.112, 2.124, 2.139]}, "barrier_eV": [0.104, 0.124, 0.139]}}, "run_times": ["r²SCAN relaxation and search for lower states of the perfect supercell, in the DFT code (144 atoms): 97 s on 8 vCPUs (AMD EPYC).", "r²SCAN relaxation and search for lower states, in the DFT code (145 atoms): 748 s on 8 vCPUs (Intel Xeon).", "r²SCAN relaxations and searches for lower states under strain of the perfect supercell, in the DFT code, 4 runs (144 atoms): 147 to 279 s each on 8 vCPUs (AMD EPYC).", "r²SCAN relaxations and searches for lower states under strain, in the DFT code (145 atoms): 2,965 s on 8 vCPUs (Intel Xeon).", "r²SCAN saddle search and search for lower states, in the DFT code (145 atoms): 1,929 s on 8 vCPUs (AMD EPYC).", "r²SCAN saddle searches and searches for lower states under strain, in the DFT code (145 atoms): 4,356 s on 8 vCPUs (Intel Xeon).", "HSE06 relaxation and search for lower states of the perfect supercell, in the DFT code (144 atoms): 24 s on one H200.", "HSE06 relaxation and search for lower states, in the DFT code (145 atoms): 34 s on one H200.", "HSE06 saddle search and search for lower states, in the DFT code (145 atoms): 30 s on one H200.", "PBEsol relaxation and search for lower states of the perfect supercell, in the DFT code (144 atoms): 44 s on 8 vCPUs (AMD EPYC).", "PBEsol relaxation and search for lower states, in the DFT code (145 atoms): 119 s on 8 vCPUs (AMD EPYC).", "PBEsol saddle search and search for lower states, in the DFT code (145 atoms): 292 s on 8 vCPUs (Intel Xeon)."]}